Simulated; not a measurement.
{"formula": "Zr4CoPd", "space_group": "P4/mcc", "property": "orbital make-up of the electronic states", "method": {"name": "r²SCAN, with Löwdin's projections of the states", "program": "our DFT code", "known_error": "In our tests on 61 crystals, our DFT code and VASP agreed within 0.05 eV on a centre and 1 point on a share nine times in ten, but another choice of orbitals often changes a share by 10 to 60% of itself, and typically moves a centre by 0.1 eV, or by 0.3 for an early metal's d and 0.7 for a metal's p."}, "notes": ["Our DFT code projects the states on free atoms' orbitals, made orthogonal by Löwdin's method, and our own script averages over energy, so counts and shares are approximate.", "A shell's centre is the mean energy of the middle 80% of its filled states, over all its element's atoms, and its marks are the means around their 10% and 90% points. Its count includes its share of the bonds, so a formally empty shell has one too.", "Energies are from the Fermi level, and states are counted down to −12 eV, or −17 for Zr 4d. A shell may have gaps between its marks, so its centre is a mean and needn't be a level. Weight in a distant band can pull a mark far out, and the centre too.", "Densities of states are of both spins, and are converged to about 5%, except beside narrow peaks and in dips. Those at the Fermi level are averaged over about 0.1 eV, so beside a steep edge they take in its tail.", "The rest of the states lies in shells that aren't named, such as most elements' outer s, or in no orbital, as between the atoms. Most metals' empty p shells aren't projected on, so their neighbours' counts and shares take in part of that weight.", "The remaining notes are on the crystal's structure and ground state.", "r²SCAN puts the magnetic metals Cr, Fe and Co too low in energy beside many of their compounds, so one that has been made can seem unstable, most of all where that element is among its competing phases."], "values": {"filled_shells": {"Zr 4d": {"electrons_per_atom": 3.1, "centre_eV": -1.59, "lower_mark_eV": -3.9, "upper_mark_eV": -0.3}, "Co 3d": {"electrons_per_atom": 7.9, "centre_eV": -2.02, "lower_mark_eV": -2.9, "upper_mark_eV": -0.9}, "Pd 4d": {"electrons_per_atom": 9.2, "centre_eV": -3.94, "lower_mark_eV": -4.9, "upper_mark_eV": -2.4}}, "states_at_the_fermi_level_per_eV_per_atom": 1.07, "mean_states_per_eV_per_atom_in_ranges_from_the_fermi_level": {"−1.5 to 0 eV": 1.12, "−0.3 to 0 eV": 1.0, "0 to 0.3 eV": 1.03, "0 to 1.5 eV": 1.09}, "shares_at_the_fermi_level_percent": {"Zr 4d": 70, "Co 3d": 12, "Pd 4d": 2, "the rest": 15}, "states_at_the_fermi_level_per_eV_per_atom_of_its_element": {"Zr 4d": 1.13, "Co 3d": 0.8, "Pd 4d": 0.13}}, "structure": {"cell": {"a": 6.5, "c": 5.456}, "sites": [["Zr", "8m", 0.1524, 0.3229, 0], ["Co", "2a", 0, 0, 0.25], ["Pd", "2c", 0.5, 0.5, 0.25]], "relaxed_in": "r²SCAN", "starting_structure": "a calculated one from the Alexandria database"}, "ground_state": {"method": "r²SCAN", "program": "our DFT code", "energy_above_hull_meV_per_atom": 19, "magnetic_order": "none"}, "notes_on_the_results": {"notes": ["Within 1.5 eV of the Fermi level the density of states, per eV and atom and averaged over about 0.1 eV, is highest (1.61) at −0.60 eV. Within 1.5 eV of the Fermi level it is lowest (0.69) at −1.10 eV."]}, "run_times": {"this_property": ["Our DFT code, r²SCAN single point with density of states (12 atoms, 252 k-points, 1,200-point k-mesh for the density of states): 24 s on 16 vCPUs (AMD EPYC)."]}}